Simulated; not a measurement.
{"material": "monolayer PbI₂ on As(0001)", "family": "contacts to monolayer semiconductors", "design": {"channel": "PbI2", "contact": "As", "face": null}, "system": "monolayer PbI₂ on As(0001)", "channel": "PbI₂", "contact": "As", "contact_structure": "arsenic type", "contact_face": "(0001)", "method": "One unstrained sheet on a slab of the contact, relaxed in r²SCAN+rVV10 by our DFT code, with 0.1 eV of Gaussian smearing, from a structure that the learned potential PET-MAD had chosen and relaxed. The Fermi level and the electrostatic potential are from r²SCAN+rVV10 single points in our DFT code. The work of separation is from r²SCAN+rVV10 single points on the whole and its two parts, in our DFT code. The free sheet's HSE06 band edges, from our DFT code, with spin–orbit shifts from HSE06 runs with and without the coupling in our DFT code, are placed by the electrostatic potential at the sheet's innermost atoms. The values are the cells' weighted mean. The check against measurements used spin–orbit shifts from r²SCAN+rVV10 in VASP, and wasn't repeated with the shifts that are used here.", "check_against_measurements": {"summary": "Against published spectra of 18 monolayers on clean conductors (such as those of Bruix et al.), hole barriers were 0.20 eV off (root mean square, and 0.64 at worst), and the change from one channel to another 0.13 eV off, while three monolayer transistors' electron barriers (Xing et al. and Liu et al.) were 0.16 to 0.63 eV under the calculated ones. The change from one contact to another is much less sure: in those spectra it was 0.23 eV off, no better than predicting no change (0.20), and in devices, mostly of thicker flakes that were calculated as one sheet, it was 0.34 eV off against 0.42, a gain that rests on one laboratory's series, with only 5 of 14 large calculated changes measured at half their size or more. One more measured contact gave no result, as its relaxation didn't settle. A later comparison, with one spectrum each of MoSSe, WSSe, PtTe₂, phosphorene, arsenene and PbI₂ (such as that of Sakano et al.), was worse: their hole barriers were 0.38 eV off (0.73 for phosphorene), and a change of channel 0.41 eV, against 0.73 for predicting none. Beyond those, only the dichalcogenides of Mo and W, PtSe₂, InSe and GaSe were compared. The other properties, the metallic compounds and most of the other contacts weren't.", "properties": {"electron barrier": {"bar": "missed, with an error of 0.23 eV in a change of contact in spectra, against 0.20 for predicting no change, though it met the bar in devices and, over all the spectra, for a change of channel", "least_change_taken_as_resolved": "0.45 eV"}, "hole barrier": {"bar": "missed, with an error of 0.23 eV in a change of contact in spectra, against 0.20 for predicting no change, though it met the bar in devices and, over all the spectra, for a change of channel", "least_change_taken_as_resolved": "0.45 eV"}}, "failed": {"a barrier's change between two contacts, against spectra": "an error in a change of 0.23 eV, against a bar of 0.40 and 0.20 for predicting no change, though it beat that against devices"}}, "limits": "This is an ideal, clean and static contact to an undoped sheet, unlike a metal that is evaporated straight onto one. The free sheet's edges are moved rigidly, which leaves out the contact's screening of the gap and the mixing of their states. Barriers read from transistors can be far lower. Only pure Fe, Co and Ni have spin, and no charge density wave is looked for, though a contact's free top layer can relax into one. The sheet can shift one thin slab's work function by up to about 0.3 eV.", "definitions": "The electron barrier is the sheet's conduction edge less the Fermi level, and the hole barrier the Fermi level less its valence edge. The spacing is between the two facing planes of atoms. The work of separation parts the two without letting either relax.", "free_sheet": {"structure": "1T", "lattice_A": [4.556, 4.556], "ionisation_energy_eV": 6.732, "electron_affinity_eV": 4.278}, "values": {"electron_barrier_eV": 0.068, "hole_barrier_eV": 2.386, "work_function_of_slab_underside_eV": 4.471, "vacuum_level_change_on_adding_sheet_eV": -0.134, "rigid_work_of_separation_J_per_m2": 0.185, "spacing_between_outer_planes_A": 3.564}, "cells": [{"contact_thickness": "6 planes", "contact_strains": [0.0084, 0.0084], "area_A2": 161.77, "weight": 0.5, "values": {"electron_barrier_eV": 0.064, "hole_barrier_eV": 2.39, "work_function_of_slab_underside_eV": 4.461, "vacuum_level_change_on_adding_sheet_eV": -0.128, "rigid_work_of_separation_J_per_m2": 0.183, "spacing_between_outer_planes_A": 3.576}, "largest_force_eV_per_A": 0.037, "structure_from_learned_potential": {"cell_A": [[13.667, 0.0, 0.0], [-6.834, 11.836, 0.0], [0.0, 0.0, 30.235]], "symbols": ["I", "Pb", "I", "I", "Pb", "I", "I", "Pb", "I", "I", "Pb", "I", "I", "Pb", "I", "I", "Pb", "I", "I", "Pb", "I", "I", "Pb", "I", "I", "Pb", "I", "As", "As", "As", "As", "As", "As", "As", "As", "As", "As", "As", "As", "As", "As", "As", "As", "As", "As", "As", "As", "As", "As", "As", "As", "As", "As", "As", "As", "As", "As", "As", "As", "As", "As", "As", "As", "As", "As", "As", "As", "As", "As", "As", "As", "As", "As", "As", "As", "As", "As", "As", "As", "As", "As", "As", "As", "As", "As", "As", "As", "As", "As", "As", "As", "As", "As", "As", "As", "As", "As", "As", "As", "As", "As", "As", "As", "As", "As"], "positions_A": [[7.206, 4.408, 23.234], [7.22, 7.051, 21.346], [9.515, 5.699, 19.462], [4.929, 8.325, 23.229], [4.921, 10.962, 21.341], [7.208, 9.665, 19.424], [2.646, 12.27, 23.235], [2.658, 14.917, 21.373], [4.918, 13.56, 19.447], [11.766, 4.43, 23.222], [11.768, 7.041, 21.312], [14.049, 5.73, 19.397], [9.512, 8.373, 23.215], [9.468, 10.999, 21.331], [11.725, 9.681, 19.435], [7.182, 12.314, 23.206], [7.192, 14.938, 21.3], [9.467, 13.646, 19.437], [16.28, 4.396, 23.226], [16.305, 7.035, 21.329], [18.619, 5.76, 19.462], [14.037, 8.342, 23.235], [14.019, 10.968, 21.355], [16.288, 9.636, 19.448], [11.749, 12.308, 23.229], [11.746, 14.947, 21.361], [14.033, 13.612, 19.51], [-0.015, 0.006, 15.943], [3.71, 0.891, 15.885], [1.034, 3.621, 15.949], [-1.603, 6.378, 15.945], [-4.207, 9.092, 15.942], [7.359, 1.818, 15.786], [4.727, 4.496, 15.869], [2.109, 7.272, 15.955], [-0.492, 10.032, 15.894], [10.988, 2.753, 15.87], [8.367, 5.43, 15.858], [5.766, 8.169, 15.934], [3.146, 10.956, 15.887], [3.673, 8.792, 14.653], [7.35, 9.707, 14.674], [11.572, 0.617, 14.615], [8.928, 3.349, 14.519], [6.274, 6.066, 14.596], [-2.626, 10.593, 14.627], [1.568, 1.507, 14.652], [-1.055, 4.262, 14.648], [-3.691, 6.982, 14.638], [1.064, 11.515, 14.546], [5.237, 2.405, 14.532], [2.601, 5.145, 14.653], [0.006, 7.875, 14.664], [5.257, 10.319, 12.188], [-4.731, 11.229, 12.188], [-0.526, 2.124, 12.188], [10.513, 4.856, 12.188], [7.885, 7.587, 12.188], [5.782, 0.304, 12.188], [3.154, 3.035, 12.188], [0.526, 5.766, 12.188], [-2.103, 8.498, 12.188], [9.462, 1.214, 12.188], [6.834, 3.945, 12.188], [4.205, 6.677, 12.188], [1.577, 9.408, 12.188], [2.103, 7.284, 10.904], [5.782, 8.194, 10.904], [3.154, 10.926, 10.904], [7.359, 1.821, 10.904], [4.731, 4.552, 10.904], [-4.205, 9.105, 10.904], [6.834, 11.836, 10.904], [11.039, 2.731, 10.904], [8.411, 5.463, 10.904], [-0.526, 10.015, 10.904], [3.68, 0.91, 10.904], [1.051, 3.642, 10.904], [-1.577, 6.373, 10.904], [3.68, 8.801, 8.292], [7.359, 9.712, 8.292], [11.564, 0.607, 8.292], [8.936, 3.338, 8.292], [6.308, 6.07, 8.292], [-2.628, 10.622, 8.292], [1.577, 1.518, 8.292], [-1.051, 4.249, 8.292], [-3.68, 6.98, 8.292], [1.051, 11.533, 8.292], [5.257, 2.428, 8.292], [2.628, 5.159, 8.292], [0.0, 7.891, 8.292], [0.526, 5.766, 7.0], [4.205, 6.677, 7.0], [1.577, 9.408, 7.0], [5.782, 0.304, 7.0], [3.154, 3.035, 7.0], [7.885, 7.587, 7.0], [5.257, 10.319, 7.0], [9.462, 1.214, 7.0], [6.834, 3.945, 7.0], [-2.103, 8.498, 7.0], [-4.731, 11.229, 7.0], [-0.526, 2.124, 7.0], [10.513, 4.856, 7.0]]}, "structure_after_dft": {"cell_A": [[13.667, 0.0, 0.0], [-6.834, 11.836, 0.0], [0.0, 0.0, 30.235]], "symbols": ["I", "Pb", "I", "I", "Pb", "I", "I", "Pb", "I", "I", "Pb", "I", "I", "Pb", "I", "I", "Pb", "I", "I", "Pb", "I", "I", "Pb", "I", "I", "Pb", "I", "As", "As", "As", "As", "As", "As", "As", "As", "As", "As", "As", "As", "As", "As", "As", "As", "As", "As", "As", "As", "As", "As", "As", "As", "As", "As", "As", "As", "As", "As", "As", "As", "As", "As", "As", "As", "As", "As", "As", "As", "As", "As", "As", "As", "As", "As", "As", "As", "As", "As", "As", "As", "As", "As", "As", "As", "As", "As", "As", "As", "As", "As", "As", "As", "As", "As", "As", "As", "As", "As", "As", "As", "As", "As", "As", "As", "As", "As"], "positions_A": [[7.211, 4.416, 23.094], [7.224, 7.049, 21.202], [9.542, 5.717, 19.341], [4.952, 8.33, 23.102], [4.922, 10.956, 21.199], [7.207, 9.666, 19.289], [2.651, 12.275, 23.095], [2.663, 14.921, 21.237], [4.936, 13.573, 19.335], [11.749, 4.421, 23.126], [11.773, 7.042, 21.231], [14.046, 5.723, 19.321], [9.491, 8.383, 23.094], [9.463, 10.995, 21.192], [11.729, 9.665, 19.324], [7.176, 12.286, 23.09], [7.192, 14.932, 21.226], [9.451, 13.658, 19.325], [16.293, 4.394, 23.131], [16.309, 7.032, 21.238], [18.601, 5.763, 19.339], [14.049, 8.356, 23.138], [14.018, 10.966, 21.234], [16.277, 9.625, 19.331], [11.737, 12.308, 23.095], [11.742, 14.949, 21.235], [14.022, 13.613, 19.389], [-0.003, 0.011, 15.791], [3.709, 0.902, 15.743], [1.049, 3.635, 15.791], [-1.592, 6.38, 15.79], [-4.202, 9.103, 15.789], [7.365, 1.826, 15.668], [4.736, 4.519, 15.734], [2.111, 7.284, 15.799], [-0.498, 10.035, 15.75], [11.01, 2.752, 15.734], [8.383, 5.446, 15.726], [5.776, 8.183, 15.783], [3.155, 10.957, 15.745], [3.68, 8.803, 14.499], [7.357, 9.714, 14.512], [11.579, 0.623, 14.47], [8.936, 3.354, 14.4], [6.286, 6.075, 14.456], [-2.622, 10.604, 14.476], [1.579, 1.514, 14.497], [-1.048, 4.264, 14.494], [-3.686, 6.986, 14.488], [1.067, 11.526, 14.418], [5.248, 2.417, 14.409], [2.616, 5.157, 14.5], [0.007, 7.885, 14.507], [5.257, 10.319, 12.153], [-4.731, 11.229, 12.153], [-0.526, 2.124, 12.153], [10.513, 4.856, 12.153], [7.885, 7.587, 12.153], [5.782, 0.304, 12.153], [3.154, 3.035, 12.153], [0.526, 5.766, 12.153], [-2.103, 8.498, 12.153], [9.462, 1.214, 12.153], [6.834, 3.945, 12.153], [4.205, 6.677, 12.153], [1.577, 9.408, 12.153], [2.103, 7.284, 10.886], [5.782, 8.194, 10.886], [3.154, 10.926, 10.886], [7.359, 1.821, 10.886], [4.731, 4.552, 10.886], [-4.205, 9.105, 10.886], [6.834, 11.836, 10.886], [11.039, 2.731, 10.886], [8.411, 5.463, 10.886], [-0.526, 10.015, 10.886], [3.68, 0.91, 10.886], [1.051, 3.642, 10.886], [-1.577, 6.373, 10.886], [3.68, 8.801, 8.583], [7.359, 9.712, 8.583], [11.564, 0.607, 8.583], [8.936, 3.338, 8.583], [6.308, 6.07, 8.583], [-2.628, 10.622, 8.583], [1.577, 1.518, 8.583], [-1.051, 4.249, 8.583], [-3.68, 6.98, 8.583], [1.051, 11.533, 8.583], [5.257, 2.428, 8.583], [2.628, 5.159, 8.583], [0.0, 7.891, 8.583], [0.526, 5.766, 7.295], [4.205, 6.677, 7.295], [1.577, 9.408, 7.295], [5.782, 0.304, 7.295], [3.154, 3.035, 7.295], [7.885, 7.587, 7.295], [5.257, 10.319, 7.295], [9.462, 1.214, 7.295], [6.834, 3.945, 7.295], [-2.103, 8.498, 7.295], [-4.731, 11.229, 7.295], [-0.526, 2.124, 7.295], [10.513, 4.856, 7.295]]}}, {"contact_thickness": "8 planes", "contact_strains": [0.0084, 0.0084], "area_A2": 161.77, "weight": 0.5, "values": {"electron_barrier_eV": 0.073, "hole_barrier_eV": 2.381, "work_function_of_slab_underside_eV": 4.481, "vacuum_level_change_on_adding_sheet_eV": -0.139, "rigid_work_of_separation_J_per_m2": 0.187, "spacing_between_outer_planes_A": 3.553}, "largest_force_eV_per_A": 0.003, "structure_from_learned_potential": {"cell_A": [[13.667, 0.0, 0.0], [-6.834, 11.836, 0.0], [0.0, 0.0, 34.02]], "symbols": ["I", "Pb", "I", "I", "Pb", "I", "I", "Pb", "I", "I", "Pb", "I", "I", "Pb", "I", "I", "Pb", "I", "I", "Pb", "I", "I", "Pb", "I", "I", "Pb", "I", "As", "As", "As", "As", "As", "As", "As", "As", "As", "As", "As", "As", "As", "As", "As", "As", "As", "As", "As", "As", "As", "As", "As", "As", "As", "As", "As", "As", "As", "As", "As", "As", "As", "As", "As", "As", "As", "As", "As", "As", "As", "As", "As", "As", "As", "As", "As", "As", "As", "As", "As", "As", "As", "As", "As", "As", "As", "As", "As", "As", "As", "As", "As", "As", "As", "As", "As", "As", "As", "As", "As", "As", "As", "As", "As", "As", "As", "As", "As", "As", "As", "As", "As", "As", "As", "As", "As", "As", "As", "As", "As", "As", "As", "As", "As", "As", "As", "As", "As", "As", "As", "As", "As", "As"], "positions_A": [[6.992, 3.201, 27.003], [7.014, 5.84, 25.135], [9.293, 4.49, 23.23], [4.727, 7.161, 26.999], [4.73, 9.8, 25.112], [7.037, 8.466, 23.231], [2.448, 11.083, 27.004], [2.438, 13.719, 25.117], [4.716, 12.419, 23.2], [11.532, 3.217, 27.004], [11.549, 5.852, 25.112], [13.811, 4.561, 23.23], [9.273, 7.17, 27.019], [9.281, 9.784, 25.111], [11.555, 8.471, 23.188], [7.011, 11.117, 27.002], [6.979, 13.741, 25.113], [9.235, 12.415, 23.229], [16.1, 3.216, 26.999], [16.102, 5.858, 25.132], [18.39, 4.522, 23.286], [13.823, 7.144, 27.018], [13.823, 9.782, 25.115], [16.13, 8.504, 23.231], [11.562, 11.095, 27.02], [11.54, 13.716, 25.135], [13.812, 12.381, 23.23], [0.007, -0.008, 19.729], [3.713, 0.93, 19.66], [1.083, 3.62, 19.661], [-1.592, 6.35, 19.744], [-4.22, 9.112, 19.743], [7.342, 1.853, 19.664], [4.724, 4.546, 19.561], [2.098, 7.226, 19.663], [-0.519, 10.007, 19.743], [11.024, 2.735, 19.731], [8.357, 5.478, 19.664], [5.744, 8.161, 19.662], [3.139, 10.906, 19.731], [3.65, 8.8, 18.4], [7.354, 9.71, 18.438], [11.557, 0.6, 18.465], [8.944, 3.348, 18.402], [6.301, 6.084, 18.311], [-2.62, 10.602, 18.445], [1.576, 1.489, 18.398], [-1.064, 4.239, 18.439], [-3.683, 6.992, 18.448], [1.048, 11.522, 18.44], [5.267, 2.412, 18.312], [2.604, 5.142, 18.311], [-0.026, 7.876, 18.448], [5.257, 10.319, 15.986], [-4.731, 11.229, 15.986], [-0.526, 2.124, 15.986], [10.513, 4.856, 15.986], [7.885, 7.587, 15.986], [5.782, 0.304, 15.986], [3.154, 3.035, 15.986], [0.526, 5.766, 15.986], [-2.103, 8.498, 15.986], [9.462, 1.214, 15.986], [6.834, 3.945, 15.986], [4.205, 6.677, 15.986], [1.577, 9.408, 15.986], [2.103, 7.284, 14.699], [5.782, 8.194, 14.699], [3.154, 10.926, 14.699], [7.359, 1.821, 14.699], [4.731, 4.552, 14.699], [-4.205, 9.105, 14.699], [6.834, 11.836, 14.699], [11.039, 2.731, 14.699], [8.411, 5.463, 14.699], [-0.526, 10.015, 14.699], [3.68, 0.91, 14.699], [1.051, 3.642, 14.699], [-1.577, 6.373, 14.699], [3.68, 8.801, 11.999], [7.359, 9.712, 11.999], [11.564, 0.607, 11.999], [8.936, 3.338, 11.999], [6.308, 6.07, 11.999], [-2.628, 10.622, 11.999], [1.577, 1.518, 11.999], [-1.051, 4.249, 11.999], [-3.68, 6.98, 11.999], [1.051, 11.533, 11.999], [5.257, 2.428, 11.999], [2.628, 5.159, 11.999], [0.0, 7.891, 11.999], [0.526, 5.766, 10.715], [4.205, 6.677, 10.715], [1.577, 9.408, 10.715], [5.782, 0.304, 10.715], [3.154, 3.035, 10.715], [7.885, 7.587, 10.715], [5.257, 10.319, 10.715], [9.462, 1.214, 10.715], [6.834, 3.945, 10.715], [-2.103, 8.498, 10.715], [-4.731, 11.229, 10.715], [-0.526, 2.124, 10.715], [10.513, 4.856, 10.715], [2.103, 7.284, 8.289], [5.782, 8.194, 8.289], [3.154, 10.926, 8.289], [7.359, 1.821, 8.289], [4.731, 4.552, 8.289], [-4.205, 9.105, 8.289], [6.834, 11.836, 8.289], [11.039, 2.731, 8.289], [8.411, 5.463, 8.289], [-0.526, 10.015, 8.289], [3.68, 0.91, 8.289], [1.051, 3.642, 8.289], [-1.577, 6.373, 8.289], [-1.051, 4.249, 7.0], [2.628, 5.159, 7.0], [0.0, 7.891, 7.0], [-2.628, 10.622, 7.0], [1.577, 1.518, 7.0], [6.308, 6.07, 7.0], [3.68, 8.801, 7.0], [1.051, 11.533, 7.0], [5.257, 2.428, 7.0], [-3.68, 6.98, 7.0], [7.359, 9.712, 7.0], [11.564, 0.607, 7.0], [8.936, 3.338, 7.0]]}, "structure_after_dft": {"cell_A": [[13.667, 0.0, 0.0], [-6.834, 11.836, 0.0], [0.0, 0.0, 34.02]], "symbols": ["I", "Pb", "I", "I", "Pb", "I", "I", "Pb", "I", "I", "Pb", "I", "I", "Pb", "I", "I", "Pb", "I", "I", "Pb", "I", "I", "Pb", "I", "I", "Pb", "I", "As", "As", "As", "As", "As", "As", "As", "As", "As", "As", "As", "As", "As", "As", "As", "As", "As", "As", "As", "As", "As", "As", "As", "As", "As", "As", "As", "As", "As", "As", "As", "As", "As", "As", "As", "As", "As", "As", "As", "As", "As", "As", "As", "As", "As", "As", "As", "As", "As", "As", "As", "As", "As", "As", "As", "As", "As", "As", "As", "As", "As", "As", "As", "As", "As", "As", "As", "As", "As", "As", "As", "As", "As", "As", "As", "As", "As", "As", "As", "As", "As", "As", "As", "As", "As", "As", "As", "As", "As", "As", "As", "As", "As", "As", "As", "As", "As", "As", "As", "As", "As", "As", "As", "As"], "positions_A": [[7.0, 3.191, 26.702], [7.019, 5.838, 24.844], [9.295, 4.495, 22.939], [4.733, 7.169, 26.702], [4.741, 9.798, 24.806], [7.057, 8.468, 22.941], [2.466, 11.08, 26.703], [2.439, 13.708, 24.804], [4.72, 12.418, 22.896], [11.521, 3.202, 26.702], [11.543, 5.85, 24.839], [13.802, 4.579, 22.94], [9.266, 7.172, 26.741], [9.286, 9.79, 24.841], [11.553, 8.473, 22.926], [7.004, 11.135, 26.704], [6.977, 13.746, 24.805], [9.238, 12.412, 22.939], [16.09, 3.219, 26.702], [16.099, 5.862, 24.844], [18.384, 4.524, 22.999], [13.818, 7.142, 26.74], [13.828, 9.777, 24.84], [16.125, 8.508, 22.941], [11.571, 11.1, 26.742], [11.539, 13.713, 24.844], [13.798, 12.369, 22.938], [0.01, -0.003, 19.423], [3.709, 0.93, 19.367], [1.082, 3.629, 19.364], [-1.578, 6.364, 19.425], [-4.213, 9.111, 19.426], [7.356, 1.853, 19.368], [4.731, 4.554, 19.292], [2.105, 7.248, 19.363], [-0.517, 10.018, 19.426], [11.037, 2.741, 19.424], [8.379, 5.48, 19.366], [5.755, 8.176, 19.364], [3.146, 10.917, 19.422], [3.659, 8.808, 18.096], [7.356, 9.714, 18.127], [11.564, 0.607, 18.15], [8.952, 3.353, 18.1], [6.306, 6.085, 18.036], [-2.62, 10.613, 18.132], [1.582, 1.496, 18.099], [-1.051, 4.244, 18.127], [-3.676, 6.993, 18.131], [1.054, 11.535, 18.129], [5.272, 2.423, 18.038], [2.617, 5.149, 18.034], [-0.013, 7.888, 18.13], [5.257, 10.319, 15.836], [-4.731, 11.229, 15.836], [-0.526, 2.124, 15.836], [10.513, 4.856, 15.836], [7.885, 7.587, 15.836], [5.782, 0.304, 15.836], [3.154, 3.035, 15.836], [0.526, 5.766, 15.836], [-2.103, 8.498, 15.836], [9.462, 1.214, 15.836], [6.834, 3.945, 15.836], [4.205, 6.677, 15.836], [1.577, 9.408, 15.836], [2.103, 7.284, 14.571], [5.782, 8.194, 14.571], [3.154, 10.926, 14.571], [7.359, 1.821, 14.571], [4.731, 4.552, 14.571], [-4.205, 9.105, 14.571], [6.834, 11.836, 14.571], [11.039, 2.731, 14.571], [8.411, 5.463, 14.571], [-0.526, 10.015, 14.571], [3.68, 0.91, 14.571], [1.051, 3.642, 14.571], [-1.577, 6.373, 14.571], [3.68, 8.801, 12.278], [7.359, 9.712, 12.278], [11.564, 0.607, 12.278], [8.936, 3.338, 12.278], [6.308, 6.07, 12.278], [-2.628, 10.622, 12.278], [1.577, 1.518, 12.278], [-1.051, 4.249, 12.278], [-3.68, 6.98, 12.278], [1.051, 11.533, 12.278], [5.257, 2.428, 12.278], [2.628, 5.159, 12.278], [0.0, 7.891, 12.278], [0.526, 5.766, 11.012], [4.205, 6.677, 11.012], [1.577, 9.408, 11.012], [5.782, 0.304, 11.012], [3.154, 3.035, 11.012], [7.885, 7.587, 11.012], [5.257, 10.319, 11.012], [9.462, 1.214, 11.012], [6.834, 3.945, 11.012], [-2.103, 8.498, 11.012], [-4.731, 11.229, 11.012], [-0.526, 2.124, 11.012], [10.513, 4.856, 11.012], [2.103, 7.284, 8.743], [5.782, 8.194, 8.743], [3.154, 10.926, 8.743], [7.359, 1.821, 8.743], [4.731, 4.552, 8.743], [-4.205, 9.105, 8.743], [6.834, 11.836, 8.743], [11.039, 2.731, 8.743], [8.411, 5.463, 8.743], [-0.526, 10.015, 8.743], [3.68, 0.91, 8.743], [1.051, 3.642, 8.743], [-1.577, 6.373, 8.743], [-1.051, 4.249, 7.458], [2.628, 5.159, 7.458], [0.0, 7.891, 7.458], [-2.628, 10.622, 7.458], [1.577, 1.518, 7.458], [6.308, 6.07, 7.458], [3.68, 8.801, 7.458], [1.051, 11.533, 7.458], [5.257, 2.428, 7.458], [-3.68, 6.98, 7.458], [7.359, 9.712, 7.458], [11.564, 0.607, 7.458], [8.936, 3.338, 7.458]]}}], "run_times": ["starting structure from the learned potential PET-MAD, 2 runs (105 to 131 atoms): 74 to 87 s each on 16 vCPUs (AMD EPYC).", "r²SCAN+rVV10 relaxation in our DFT code, 2 runs (105 to 131 atoms): 814 to 1,481 s each on 60 vCPUs (AMD EPYC).", "r²SCAN+rVV10 single point in our DFT code, 2 runs (105 to 131 atoms): 195 to 259 s each on 60 vCPUs (AMD EPYC).", "r²SCAN+rVV10 single points on the whole and its two parts in our DFT code, 2 runs (105 to 131 atoms): 111 to 171 s each on 60 vCPUs (AMD EPYC, Intel Xeon).", "HSE06 run on the free sheet of PbI₂ for its spin–orbit shifts, without the coupling, started from r²SCAN, in our DFT code (3 atoms): 760 s on 16 vCPUs (Intel Xeon).", "HSE06 run on the free sheet of PbI₂ for its spin–orbit shifts, with the coupling, started from r²SCAN, in our DFT code (3 atoms): 3,174 s on 16 vCPUs (Intel Xeon)."]}